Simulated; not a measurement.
{"formula": "C30H36B2O4", "space_group": "P-1", "property": "spin–orbit splittings at the band edges", "method": {"name": "r²SCAN with spin–orbit coupling", "program": "dft", "known_error": "In our tests on 11 semiconductors with no atom heavier than tellurium, r²SCAN's split-off energies were typically 5% under the measured ones (in Carrier and Wei, arXiv:cond-mat/0403409), while its gaps are usually too narrow, and its spin splittings have had only one test against measurement (Sakano et al., arXiv:1205.3005)."}, "notes": ["The bands, and so the gap, were made self-consistent with spin–orbit coupling, with no atom moved.", "The crystal has an inversion, which with time reversal keeps every level twofold, so no band's spins are split.", "Coordinates of k are in the reciprocal axes of the conventional cell.", "The remaining notes are on the crystal's structure and ground state.", "In a crystal of molecules, the gap in r²SCAN+rVV10 was typically 35 to 45% narrower than by G₀W₀ in our tests."], "structure": {"cell": {"a": 4.71, "b": 9.714, "c": 13.9, "alpha": 74.89, "beta": 82.77, "gamma": 83.98}, "sites": [["C", "2i", 0.0067, 0.2596, 0.0206], ["C", "2i", 0.0365, 0.6326, 0.8293], ["C", "2i", 0.1045, 0.5868, 0.6568], ["C", "2i", 0.1599, 0.7846, 0.052], ["C", "2i", 0.1774, 0.8926, 0.3735], ["C", "2i", 0.1847, 0.6557, 0.9145], ["C", "2i", 0.2328, 0.5626, 0.7565], ["C", "2i", 0.2777, 0.8222, 0.2993], ["C", "2i", 0.295, 0.0131, 0.3809], ["C", "2i", 0.2895, 0.4066, 0.5529], ["C", "2i", 0.304, 0.5377, 0.577], ["C", "2i", 0.3799, 0.0075, 0.7665], ["C", "2i", 0.5003, 0.8696, 0.2277], ["C", "2i", 0.4864, 0.3731, 0.4764], ["C", "2i", 0.4797, 0.9378, 0.6915], ["H", "2i", 0.0257, 0.8477, 0.0972], ["H", "2i", 0.0515, 0.2628, 0.2126], ["H", "2i", 0.0968, 0.4644, 0.33], ["H", "2i", 0.0511, 0.7019, 0.6292], ["H", "2i", 0.1084, 0.1643, 0.0693], ["H", "2i", 0.1496, 0.4303, 0.1406], ["H", "2i", 0.1836, 0.3228, 0.9796], ["H", "2i", 0.2193, 0.0656, 0.4402], ["H", "2i", 0.2539, 0.6909, 0.1038], ["H", "2i", 0.2623, 0.5529, 0.9618], ["H", "2i", 0.2023, 0.967, 0.8204], ["H", "2i", 0.2734, 0.4477, 0.7893], ["H", "2i", 0.3353, 0.8489, 0.0113], ["H", "2i", 0.3765, 0.7136, 0.8826], ["H", "2i", 0.3775, 0.8444, 0.6885], ["H", "2i", 0.4426, 0.6075, 0.7423], ["H", "2i", 0.4208, 0.1864, 0.8293], ["H", "2i", 0.4768, 0.2714, 0.4584], ["B", "2i", 0.0677, 0.2968, 0.603], ["O", "2i", 0.0392, 0.1794, 0.5654], ["O", "2i", 0.1274, 0.704, 0.3127]], "relaxed_in": "r²SCAN+rVV10", "starting_structure": "a measured one from the Crystallography Open Database"}, "values": {"r²SCAN_gap_without_the_coupling_eV": 3.23, "r²SCAN_gap_with_the_coupling_eV": 3.24, "valence_top_at": "near k = (0.4, 0.21, 0.37)", "conduction_bottom_at": "zone-boundary point k = (0, 0.5, 0)", "valence_spin_splitting_meV": 0, "valence_spin_splitting_coefficient_α_eV_Å": 0, "conduction_spin_splitting_meV": 0, "conduction_spin_splitting_coefficient_α_eV_Å": 0}, "ground_state": {"method": "r²SCAN+rVV10", "program": "dft", "energy_above_hull_meV_per_atom": 143, "magnetic_order": "none"}, "notes_on_the_results": {"notes": ["Without the coupling, neither edge is a threefold level that lies clear of the other bands, so no split-off energy is given.", "The remaining notes are on the crystal's structure and ground state.", "Its volume ends 6% smaller than in the measured structure from which it began. The calculation leaves out thermal and zero-point expansion."]}, "run_times": {"this_property": ["r²SCAN single point, 2 runs (72 atoms): 6 s (20 k-points) and 62 s (80 k-points) on 16 vCPUs.", "r²SCAN single point with band energies, 2 runs (72 atoms, 20 k-points): 29 s (bands at 30 k-points) and 36 s (bands at 101 k-points) on 16 vCPUs (Intel Xeon).", "r²SCAN+SOC single point with band energies (72 atoms, 20 k-points, with a search for the band edges over many further k-points): 29 s on 16 vCPUs (Intel Xeon).", "Together these used 43 vCPU-minutes."]}}